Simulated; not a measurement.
{"formula": "BaPaBeAs3", "space_group": "P2_1/m", "property": "electric field gradients and quadrupole couplings", "method": {"name": "r²SCAN+rVV10", "program": "dft", "known_error": "In our tests on 74 crystals, 83 quadrupole couplings of various elements lay typically 10% from the measured ones, and within 25% four times in five, though small ones can be far off."}, "notes": ["The gradients are for atoms at rest. Vzz is the tensor's principal value of largest size. A coupling is the size of eQVzz/h, for the isotope's tabulated quadrupole moment Q (Stone, IAEA, INDC(NDS)-0833, 2021). A site's number counts its element's sites in the structure's order.", "Spin–orbit coupling is left out, which can move the gradients at and beside Pa. In our tests it moved some heavy elements' by next to nothing, and Bi's in Bi₂Se₃ by over half.", "The remaining notes are on the crystal's structure and ground state.", "Few compounds of Pa have been made, so a missing competing phase is likelier than usual."], "caution": "The crystal's structure or ground state is in some doubt; see the notes after the results.", "values": {"sites": {"Ba": {"Vzz_1e21_V_per_m2": -3.27, "asymmetry": 0.16, "isotope": "137Ba", "quadrupole_coupling_size_MHz": 18.7, "highest_NQR_line_MHz": 9.37}, "Pa": {"Vzz_1e21_V_per_m2": null}, "Be": {"Vzz_1e21_V_per_m2": -0.126, "asymmetry": 0.29, "isotope": "9Be", "quadrupole_coupling_size_MHz": 0.162, "highest_NQR_line_MHz": 0.082}, "As1": {"Vzz_1e21_V_per_m2": 7.54, "asymmetry": 0.46, "Vzz_axis": "towards a neighbouring Be", "isotope": "75As", "quadrupole_coupling_size_MHz": 56.7, "highest_NQR_line_MHz": 29.3}, "As2": {"Vzz_1e21_V_per_m2": 3.3, "asymmetry": 0.38, "Vzz_axis": "at 64° to its shortest bond (to Pa)", "isotope": "75As", "quadrupole_coupling_size_MHz": 24.8, "highest_NQR_line_MHz": 12.7}, "As3": {"Vzz_1e21_V_per_m2": -8.72, "asymmetry": 0.62, "Vzz_axis": "at 57° to its shortest bond (to Be)", "isotope": "75As", "quadrupole_coupling_size_MHz": 65.6, "highest_NQR_line_MHz": 34.8}}}, "structure": {"cell": {"a": 8.89, "b": 4.121, "c": 9.084, "beta": 105.13}, "sites": [["Ba", "2e", 0.1925, 0.25, 0.2442], ["Pa", "2e", 0.6762, 0.25, 0.1618], ["Be", "2e", 0.0813, 0.25, 0.6026], ["As", "2e", 0.1154, 0.25, 0.8614], ["As", "2e", 0.5434, 0.25, 0.8381], ["As", "2e", 0.8188, 0.25, 0.474]], "relaxed_in": "r²SCAN+rVV10", "starting_structure": "a calculated one from the Alexandria database"}, "ground_state": {"method": "r²SCAN+rVV10", "program": "dft", "energy_above_hull_meV_per_atom": 34, "magnetic_order": "none"}, "notes_on_the_results": {"notes": ["In 10²¹ V/m², Vzz comes out as +20.1 (asymmetry 0.16) at Pa. That isn't given as a value, since this run lacks the harder PAW data that we use for that element.", "By Löwdin's projections, As1's p orbital along the axis of Vzz holds 1.17 electrons, and the two across it 1.25 each on average; As2's p orbital along the axis of Vzz holds 1.21 electrons, and the two across it 1.23 each on average; As3's p orbital along the axis of Vzz holds 1.25 electrons, and the two across it 1.21 each on average. These counts move charge from anions to cations, so they compare only between sites with like neighbours, and to about 0.03 electron. In our tests an imbalance of under 0.2 electron followed the gradient poorly.", "The remaining notes are on the crystal's structure and ground state.", "At its size, the gap in r²SCAN+rVV10 is typically 20 to 40% too narrow, by our tests, and can be under half the real one."]}, "run_times": {"this_property": ["r²SCAN+rVV10 single point with electric field gradients (12 atoms, 120 k-points): 26 s on 16 vCPUs (Intel Xeon).", "r²SCAN+rVV10 single point (12 atoms, 120 k-points): 26 s on 16 vCPUs (Intel Xeon).", "Together these used 14 vCPU-minutes."]}}